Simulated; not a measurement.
{"formula": "Rb2Li2CeO4", "space_group": "C2/m", "property": "refractive index and optical absorption", "method": {"name": "r²SCAN by independent particles, moved to HSE06's gap, without excitons, local fields, phonons or spin–orbit coupling", "program": "dft", "known_error": "In our tests on 54 crystals with direct gaps over 1.2 eV, it missed the refractive index measured below the gap by 3% on average, while Abbe numbers were about a quarter too high, and absorption near the edge was often only half the measured."}, "notes": ["r²SCAN misplaces the f levels of Ce, so the transitions from or to them are unreliable.", "The onsets share the error of HSE06's gap. In our three tests on gaps that end in an empty f level, HSE06 without spin–orbit coupling lay 0 to 1.1 eV above the measured optical gap.", "Coordinates of k are in the reciprocal axes of the conventional cell.", "The remaining notes are on the crystal's structure and ground state.", "The gap in r²SCAN is typically 20 to 30% too narrow, by our tests."], "caution": "Some of these results are doubtful; see the notes after them.", "values": {"refractive_index_at_long_wavelengths": 1.82, "electronic_permittivity": 3.32, "refractive_index_at_589_nm": 1.86, "refractive_index_at_589_nm_by_polarisation": {"nearly perpendicular to the ab plane": 1.79, "along b": 1.89, "at 10° from a": 1.9}, "birefringence_at_long_wavelengths": 0.095, "birefringence_at_589_nm": 0.108, "abbe_number": 30, "onset_of_direct_absorption_at_1_per_μm_eV": 4.49, "onset_above_band_gap_eV": 0.24, "onset_of_direct_absorption_at_10_per_μm_eV": 4.71, "direct_absorption_at_589_nm_per_μm": 0, "efficiency_of_an_ideal_solar_cell_0.5_μm_thick_by_direct_absorption_percent": 0.0}, "structure": {"cell": {"a": 12.557, "b": 3.549, "c": 6.588, "beta": 110.46}, "sites": [["Rb", "4i", 0.1418, 0, 0.5695], ["Li", "4i", 0.3172, 0, 0.017], ["Ce", "2a", 0, 0, 0], ["O", "4i", 0.19, 0, 0.125], ["O", "4i", 0.4797, 0, 0.2059]], "relaxed_in": "r²SCAN", "starting_structure": "a calculated one from the Alexandria database"}, "ground_state": {"method": "r²SCAN", "program": "dft", "energy_above_hull_meV_per_atom": 0, "magnetic_order": "none"}, "notes_on_the_results": {"notes": ["Every transition is moved up by 1.66 eV, which makes the least direct gap 4.29 eV, as in HSE06. The band gap in HSE06 is 4.25 eV, and without phonons nothing is absorbed between the two.", "The transition across r²SCAN's least direct gap, at the zone-boundary point k = (0, 0, 0.5), is forbidden or nearly so: its Kane energy 2|p|²/m is under 0.01 eV. No transition at that point up to 3.0 eV higher has a mean Kane energy of 1 eV.", "Some polarisation reaches 1 per μm at 4.48 eV, and at 4.60 eV all of them do, a spread of 0.11 eV. The first polarisation lies along b and the last at 34° from a, 90° apart.", "Up to 11 eV, the mean ε₂, smoothed by 0.1 eV, has peaks of 2.5 at 6.6 eV, 4.2 at 10.0 eV and 4.1 at 10.6 eV.", "Spin–orbit coupling, which is left out, narrows the band gap by 0.06 eV, and may move the onsets by as much."]}, "run_times": {"this_property": ["HSE06 single point with band energies (9 atoms, 80 k-points, bands at 6 k-points): 95 s on 16 vCPUs (Intel Xeon).", "r²SCAN single point with independent-particle optics (9 atoms, 135 k-points, 72 bands, k·p interpolation between the k-points): 38 s on 4 vCPUs (Intel Xeon).", "r²SCAN single point with independent-particle optics (9 atoms, 135 k-points, 1 k-point for the optics, 28 empty bands): 25 s on 4 vCPUs (Intel Xeon).", "Together these used 30 vCPU-minutes."]}}